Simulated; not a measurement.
{"formula": "Mg5Pd6Bi", "space_group": "Cmmm", "property": "electric field gradients and quadrupole couplings", "method": {"name": "r²SCAN", "program": "dft", "known_error": "In our tests on 74 crystals, 83 quadrupole couplings of various elements lay typically 10% from the measured ones, and within 25% four times in five, though small ones can be far off."}, "notes": ["Spin–orbit coupling is left out, which can move the gradients at and beside Bi. In our tests it moved some heavy elements' by next to nothing, and Bi's in Bi₂Se₃ by over half."], "caution": "Some of these results are doubtful; see the notes after them.", "values": {"sites": null}, "structure": {"cell": {"a": 4.552, "b": 13.704, "c": 6.388}, "sites": [["Mg", "2a", 0, 0, 0], ["Mg", "4i", 0, 0.333, 0], ["Mg", "4j", 0, 0.3311, 0.5], ["Pd", "4l", 0, 0.5, 0.2341], ["Pd", "8n", 0, 0.1715, 0.2461], ["Bi", "2d", 0, 0, 0.5]], "relaxed_in": "r²SCAN", "starting_structure": "a calculated one from the Alexandria database"}, "ground_state": {"method": "r²SCAN", "program": "dft", "energy_above_hull_meV_per_atom": 29, "magnetic_order": "none"}, "notes_on_the_results": {"notes": ["The gradients are for atoms at rest. Vzz is the tensor's principal value of largest size, in 10²¹ V/m², and η its asymmetry. C_Q is the size of eQVzz/h, for ²⁰⁹Bi, which has spin 9/2 and Q = −422 mb (arXiv:2503.19488). A site's number counts its element's sites in the structure's order. None is given as a value, since a gradient at Bi didn't settle.", "The gradient at Bi didn't settle, since its Vzz of about −4.93 changes by 1.31 on a coarser mesh of k-points.", "Vzz at other sites: Mg1 −1.26, Mg2 −0.40, Mg3 −0.38, Pd1 +2.40, Pd2 −0.70 (with η = 0.84, so of unsure sign).", "At another element's site that isn't called unsure, a coarser mesh of k-points may change the gradient by up to a quarter, or by 0.04 × 10²¹ V/m² where it is small.", "The remaining notes are on the crystal's structure and ground state.", "The crystal's relaxation began in space group P2/m with 12 atoms in the primitive cell, and ended within 0.03 Å of the higher symmetry of space group Cmmm."]}, "run_times": {"this_property": ["r²SCAN single point with electric field gradients (12 atoms, 960 k-points, 800 eV cutoff): 36 s on 16 vCPUs (AMD EPYC).", "r²SCAN single point with electric field gradients (12 atoms, 432 k-points, 800 eV cutoff): 76 s on 4 vCPUs (AMD EPYC).", "Together these used 15 vCPU-minutes."]}}